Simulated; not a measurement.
{"material": "amorphous La₁O₁.₀₉N₀.₂₇ on Si", "family": "amorphous insulators on silicon, germanium and other cubic channels", "design": {"channel": "Si", "host": "La", "guest": null, "share": 0.3, "nitrogen": 0.2}, "what": "one periodic stack of amorphous La₁O₁.₀₉N₀.₂₇ and Si(001), with two interfaces", "formula": "La43N15O58Si88", "method": "A stack is periodic, with two abrupt interfaces on Si(001), and has no native oxide, interlayer, hydrogen or fixed charge. The insulator has just enough extra anions to take the electrons of the faces' cut bonds. The insulator was melted and quenched between the faces by the learned potential PET-MAD, with every mass set to 25 u, under restraints that keep the channel whole, its back bonds free of anions, the anions apart and the film unpolarised. Then r²SCAN relaxed it for up to about eight steps at one k-point, with the channel's inner planes held, and lined up the two sides by the potentials at their atoms. The insulator's edges are medians over 6 cells of the glass alone, which PET-MAD quenched and r²SCAN relaxed. They are from PBE0 with 1/ε∞ of exact exchange, in one snapshot of PET-MAD's zero-point and 300 K vibrations. The channel's edges are HSE06's at r²SCAN's lattice, with the valence edge raised as spin–orbit coupling raises r²SCAN's. The code is our DFT code, but for the channel's lattice and spin–orbit shift and the glass's ε∞, which are VASP's.", "check_against_measurements": {"summary": "This method failed its check, against internal photoemission from one group on 12 channels and photoemission from seven groups on silicon. Between channels, a change in the insulator's conduction edge over the channel's valence edge was 0.68 eV off (root mean square), where 0.5 was allowed and predicting no change gives 0.70. A change of insulator was 0.69 eV off for electrons, against 0.64, and 0.87 for holes, against 0.92. Without silica, both were about twice as far off as predicting no change. Against internal photoemission, the conduction edges of insulators other than silica lay 0.5 eV too low on silicon, on average, and 0.5 eV too high on germanium. Barriers for holes were 0.7 eV too high on average, and Al₂O₃'s and HfO₂'s on silicon 0.9 to 2.3 eV too high. Nine of the alloy channels weren't compared, SiGe among them. The channel's gap, which the barrier for electrons subtracts, is unchecked, as are the density, the permittivity and the bonds.", "properties": {}}, "caveats": ["The potential feels no long-range field, and it sets where the ions near the interface end up, and so the interface's dipole. Melting eight pairs again in r²SCAN moved their mean barriers by up to 0.7 eV, and the standard errors leave that out.", "A stack has a gap if r²SCAN gives it over 0.3 eV at its one k-point. The others are averaged in, and the mean is unsound if they are the majority.", "By our own rule, a cell is partly crystallised if its cations' strongest Bragg peak is over half a perfect crystal's. Glassy ones have 0.15 to 0.4 of it, and some lie between.", "The hybrid's gaps of these glasses can miss those of real films by about 2 eV either way. Silica's is 9.9 eV against a measured 8.9 (Afanas'ev and Stesmans, 2000)."], "against_photoemission": "This very pair wasn't compared. In the check's AlLaO₃ on Si, the insulator's conduction edge over the channel's valence edge is within 0.1 eV of one group's measured value, and the barrier for holes is 0.36 eV above what follows from that group's gap of the insulator. In the check's LaLuO₃ on Si, the insulator's conduction edge over the channel's valence edge is 0.12 eV below one group's measured value, and the barrier for holes is 0.21 eV above what follows from that group's gap of the insulator. In the check's LaScO₃ on Si, the insulator's conduction edge over the channel's valence edge is 0.18 eV below one group's measured value, and the barrier for holes is within 0.1 eV of what follows from that group's gap of the insulator. Nitrogen moves the valence edge, and this design may miss by another amount.", "this_stack": {"electron_barrier_ev": 0.994, "hole_barrier_ev": 1.097, "r2scan_gap_at_one_k_point_ev": 0.81}, "mean_of_all_stacks": {"electron_barrier_ev": 1.034, "hole_barrier_ev": 1.057, "percent_with_a_gap": 60.0}, "partly_crystallised": false, "strongest_bragg_peak_of_the_cations": 0.375, "mean_atom_of_the_channel_faces": {"bonds_to_insulator_anions": 1.938, "bonds_to_insulator_cations": 0.0, "bonds_along_the_face": 0.0, "share_with_under_four_bonds": 0.062}, "largest_force_left_ev_angstrom": 0.043, "quench_ps": 14.1, "structure_from_learned_potential": {"lattice_angstrom": [[10.88, 0.0, 0.0], [0.0, 10.88, 0.0], [0.0, 0.0, 33.41]], "sites_fractional": [["Si", 0.0344, 0.0097, 0.4074], ["Si", 0.2337, 0.2252, 0.4089], ["Si", 0.9745, 0.4732, 0.407], ["Si", 0.2774, 0.762, 0.4047], ["Si", 0.4827, 0.9682, 0.4103], ["Si", 0.7725, 0.2642, 0.4026], ["Si", 0.5211, 0.5275, 0.4083], ["Si", 0.729, 0.7234, 0.4138], ["Si", 0.1285, 0.3727, 0.3687], ["Si", 0.3803, 0.1198, 0.3692], ["Si", 0.1337, 0.8711, 0.3653], ["Si", 0.3845, 0.6248, 0.3644], ["Si", 0.6246, 0.3776, 0.367], ["Si", 0.8834, 0.1162, 0.367], ["Si", 0.6298, 0.8683, 0.3697], ["Si", 0.8723, 0.6249, 0.369], ["Si", 0.0026, 0.2495, 0.3262], ["Si", 0.2534, 0.0019, 0.3256], ["Si", 0.9989, 0.7483, 0.3269], ["Si", 0.2508, 0.4998, 0.3266], ["Si", 0.5, 0.2494, 0.327], ["Si", 0.7495, 0.9971, 0.3272], ["Si", 0.5049, 0.7533, 0.3251], ["Si", 0.7504, 0.5014, 0.326], ["Si", 0.125, 0.125, 0.2849], ["Si", 0.375, 0.375, 0.2849], ["Si", 0.125, 0.625, 0.2849], ["Si", 0.375, 0.875, 0.2849], ["Si", 0.625, 0.125, 0.2849], ["Si", 0.875, 0.375, 0.2849], ["Si", 0.625, 0.625, 0.2849], ["Si", 0.875, 0.875, 0.2849], ["Si", 0.0, 0.0, 0.2442], ["Si", 0.25, 0.25, 0.2442], ["Si", 0.0, 0.5, 0.2442], ["Si", 0.25, 0.75, 0.2442], ["Si", 0.5, 0.0, 0.2442], ["Si", 0.75, 0.25, 0.2442], ["Si", 0.5, 0.5, 0.2442], ["Si", 0.75, 0.75, 0.2442], ["Si", 0.125, 0.375, 0.2035], ["Si", 0.375, 0.125, 0.2035], ["Si", 0.125, 0.875, 0.2035], ["Si", 0.375, 0.625, 0.2035], ["Si", 0.625, 0.375, 0.2035], ["Si", 0.875, 0.125, 0.2035], ["Si", 0.625, 0.875, 0.2035], ["Si", 0.875, 0.625, 0.2035], ["Si", 0.0, 0.25, 0.1628], ["Si", 0.25, 0.0, 0.1628], ["Si", 0.0, 0.75, 0.1628], ["Si", 0.25, 0.5, 0.1628], ["Si", 0.5, 0.25, 0.1628], ["Si", 0.75, 0.0, 0.1628], ["Si", 0.5, 0.75, 0.1628], ["Si", 0.75, 0.5, 0.1628], ["Si", 0.125, 0.125, 0.1221], ["Si", 0.375, 0.375, 0.1221], ["Si", 0.125, 0.625, 0.1221], ["Si", 0.375, 0.875, 0.1221], ["Si", 0.625, 0.125, 0.1221], ["Si", 0.875, 0.375, 0.1221], ["Si", 0.625, 0.625, 0.1221], ["Si", 0.875, 0.875, 0.1221], ["Si", 0.9953, 0.0007, 0.0785], ["Si", 0.2444, 0.2558, 0.0813], ["Si", 0.0054, 0.4983, 0.0791], ["Si", 0.2513, 0.7463, 0.0798], ["Si", 0.4965, 0.0007, 0.081], ["Si", 0.7565, 0.2461, 0.0815], ["Si", 0.5005, 0.5005, 0.0832], ["Si", 0.7455, 0.7607, 0.0812], ["Si", 0.1308, 0.3743, 0.034], ["Si", 0.3743, 0.1353, 0.0425], ["Si", 0.1282, 0.876, 0.0379], ["Si", 0.3725, 0.61, 0.0403], ["Si", 0.6347, 0.3804, 0.0454], ["Si", 0.868, 0.1251, 0.0347], ["Si", 0.6208, 0.8849, 0.0372], ["Si", 0.8778, 0.6364, 0.0431], ["Si", 0.0158, 0.2296, 0.9939], ["Si", 0.2322, 0.032, 0.001], ["Si", 0.9989, 0.7511, 0.9989], ["Si", 0.2963, 0.4591, 0.9903], ["Si", 0.5076, 0.2655, 0.0052], ["Si", 0.7018, 0.0481, 0.9918], ["Si", 0.5182, 0.7194, 0.0034], ["Si", 0.7388, 0.5232, 0.0049], ["O", 0.7718, 0.9714, 0.7255], ["O", 0.1191, 0.6483, 0.5198], ["O", 0.3747, 0.8669, 0.4223], ["La", 0.0166, 0.7305, 0.4704], ["La", 0.7553, 0.357, 0.9125], ["La", 0.0755, 0.7354, 0.7627], ["N", 0.913, 0.1528, 0.5065], ["N", 0.9458, 0.037, 0.856], ["La", 0.3598, 0.8895, 0.8403], ["O", 0.4647, 0.178, 0.5231], ["N", 0.8876, 0.3003, 0.7661], ["N", 0.0736, 0.5259, 0.7387], ["La", 0.7218, 0.792, 0.5807], ["La", 0.5862, 0.9865, 0.7672], ["N", 0.2268, 0.2735, 0.7107], ["O", 0.1145, 0.0476, 0.667], ["O", 0.7183, 0.2072, 0.444], ["La", 0.7722, 0.6691, 0.708], ["La", 0.4448, 0.2593, 0.8336], ["N", 0.9842, 0.7442, 0.9489], ["O", 0.1207, 0.1212, 0.9824], ["O", 0.0807, 0.6113, 0.8766], ["O", 0.2946, 0.9859, 0.9593], ["N", 0.2474, 0.5402, 0.9494], ["La", 0.5859, 0.5949, 0.5064], ["O", 0.1167, 0.3451, 0.5205], ["O", 0.7828, 0.9731, 0.6289], ["La", 0.2427, 0.0668, 0.726], ["La", 0.4532, 0.355, 0.5668], ["La", 0.991, 0.809, 0.8678], ["O", 0.7741, 0.8127, 0.8778], ["O", 0.0005, 0.9488, 0.4508], ["O", 0.8238, 0.4867, 0.9657], ["La", 0.4796, 0.5439, 0.925], ["N", 0.6237, 0.6223, 0.4307], ["O", 0.2947, 0.1657, 0.8775], ["La", 0.7718, 0.4713, 0.618], ["La", 0.2451, 0.0258, 0.6139], ["La", 0.7215, 0.0304, 0.8756], ["N", 0.6046, 0.1663, 0.9786], ["O", 0.6809, 0.5667, 0.8952], ["O", 0.3719, 0.7121, 0.8857], ["La", 0.9076, 0.0912, 0.7868], ["La", 0.4794, 0.9657, 0.5242], ["La", 0.2683, 0.5631, 0.8482], ["N", 0.5161, 0.7677, 0.5608], ["O", 0.6983, 0.6719, 0.6413], ["O", 0.3836, 0.5277, 0.5254], ["O", 0.1288, 0.1211, 0.4213], ["O", 0.2301, 0.7914, 0.6245], ["N", 0.5535, 0.4296, 0.6247], ["O", 0.0769, 0.1277, 0.5765], ["O", 0.9792, 0.746, 0.6937], ["La", 0.4642, 0.6757, 0.7534], ["La", 0.679, 0.3513, 0.744], ["O", 0.2759, 0.9476, 0.541], ["O", 0.7595, 0.6026, 0.5514], ["La", 0.2316, 0.4841, 0.4794], ["O", 0.6001, 0.1825, 0.7039], ["O", 0.861, 0.3226, 0.5742], ["O", 0.637, 0.3873, 0.507], ["O", 0.0116, 0.518, 0.4522], ["La", 0.4154, 0.2771, 0.6685], ["La", 0.4443, 0.1193, 0.9269], ["O", 0.0188, 0.4663, 0.6405], ["La", 0.1318, 0.3558, 0.5923], ["La", 0.475, 0.6218, 0.6393], ["La", 0.1018, 0.1111, 0.8973], ["La", 0.9438, 0.9495, 0.6833], ["O", 0.4804, 0.3723, 0.7745], ["O", 0.3883, 0.0442, 0.785], ["O", 0.436, 0.4414, 0.8663], ["O", 0.4425, 0.4651, 0.4447], ["La", 0.7882, 0.0143, 0.4714], ["La", 0.9802, 0.4473, 0.8108], ["La", 0.275, 0.4331, 0.7519], ["O", 0.1832, 0.3895, 0.8144], ["O", 0.6071, 0.2268, 0.8851], ["O", 0.8733, 0.3659, 0.4196], ["La", 0.9962, 0.3604, 0.7047], ["O", 0.7972, 0.7844, 0.453], ["N", 0.6259, 0.6155, 0.986], ["O", 0.668, 0.5816, 0.7629], ["O", 0.5646, 0.8047, 0.709], ["O", 0.6998, 0.0968, 0.8081], ["O", 0.558, 0.8069, 0.805], ["O", 0.978, 0.2724, 0.9485], ["O", 0.0558, 0.9652, 0.7492], ["La", 0.2811, 0.7141, 0.5612], ["O", 0.2126, 0.6923, 0.4419], ["O", 0.5368, 0.0176, 0.4532], ["N", 0.4138, 0.3576, 0.9751], ["O", 0.9134, 0.6878, 0.8091], ["O", 0.4642, 0.7626, 0.9597], ["La", 0.1299, 0.1332, 0.5083], ["O", 0.7439, 0.9776, 0.9502], ["La", 0.1535, 0.6257, 0.662], ["La", 0.702, 0.6653, 0.8317], ["La", 0.611, 0.9947, 0.6726], ["O", 0.7896, 0.4599, 0.692], ["O", 0.2763, 0.5365, 0.6075], ["La", 0.8639, 0.3618, 0.5056], ["La", 0.8643, 0.1118, 0.5752], ["O", 0.177, 0.904, 0.8853], ["O", 0.3592, 0.5768, 0.6969], ["O", 0.2797, 0.2669, 0.4532], ["O", 0.9162, 0.3978, 0.8762], ["O", 0.395, 0.0517, 0.6703], ["O", 0.7166, 0.9713, 0.5347], ["La", 0.5152, 0.2617, 0.4642], ["La", 0.7495, 0.7512, 0.9437], ["N", 0.3165, 0.2448, 0.6067], ["La", 0.2536, 0.7759, 0.9395], ["La", 0.0343, 0.5027, 0.9333], ["N", 0.2772, 0.7087, 0.7917], ["O", 0.5071, 0.9832, 0.8797]]}, "structure_after_r2scan": {"lattice_angstrom": [[10.88, 0.0, 0.0], [0.0, 10.88, 0.0], [0.0, 0.0, 33.41]], "sites_fractional": [["Si", 0.0306, 0.0117, 0.4066], ["Si", 0.2312, 0.2252, 0.4077], ["Si", 0.9723, 0.4737, 0.4049], ["Si", 0.2768, 0.764, 0.4049], ["Si", 0.4798, 0.9692, 0.4083], ["Si", 0.7699, 0.2651, 0.4013], ["Si", 0.5189, 0.5272, 0.408], ["Si", 0.7263, 0.7221, 0.4127], ["Si", 0.1278, 0.3734, 0.3678], ["Si", 0.3777, 0.1203, 0.3682], ["Si", 0.1317, 0.8713, 0.3655], ["Si", 0.3828, 0.6259, 0.3645], ["Si", 0.6222, 0.3784, 0.3664], ["Si", 0.8802, 0.1163, 0.3663], ["Si", 0.6277, 0.8675, 0.369], ["Si", 0.8697, 0.6252, 0.3679], ["Si", 0.0018, 0.2489, 0.3258], ["Si", 0.2518, 0.0009, 0.3251], ["Si", 0.9984, 0.7481, 0.3265], ["Si", 0.2509, 0.5005, 0.3262], ["Si", 0.4994, 0.2492, 0.3264], ["Si", 0.7479, 0.9961, 0.3266], ["Si", 0.5036, 0.7523, 0.3247], ["Si", 0.7491, 0.5007, 0.3253], ["Si", 0.125, 0.125, 0.2849], ["Si", 0.375, 0.375, 0.2849], ["Si", 0.125, 0.625, 0.2849], ["Si", 0.375, 0.875, 0.2849], ["Si", 0.625, 0.125, 0.2849], ["Si", 0.875, 0.375, 0.2849], ["Si", 0.625, 0.625, 0.2849], ["Si", 0.875, 0.875, 0.2849], ["Si", 0.0, 0.0, 0.2442], ["Si", 0.25, 0.25, 0.2442], ["Si", 0.0, 0.5, 0.2442], ["Si", 0.25, 0.75, 0.2442], ["Si", 0.5, 0.0, 0.2442], ["Si", 0.75, 0.25, 0.2442], ["Si", 0.5, 0.5, 0.2442], ["Si", 0.75, 0.75, 0.2442], ["Si", 0.125, 0.375, 0.2035], ["Si", 0.375, 0.125, 0.2035], ["Si", 0.125, 0.875, 0.2035], ["Si", 0.375, 0.625, 0.2035], ["Si", 0.625, 0.375, 0.2035], ["Si", 0.875, 0.125, 0.2035], ["Si", 0.625, 0.875, 0.2035], ["Si", 0.875, 0.625, 0.2035], ["Si", 0.0, 0.25, 0.1628], ["Si", 0.25, 0.0, 0.1628], ["Si", 0.0, 0.75, 0.1628], ["Si", 0.25, 0.5, 0.1628], ["Si", 0.5, 0.25, 0.1628], ["Si", 0.75, 0.0, 0.1628], ["Si", 0.5, 0.75, 0.1628], ["Si", 0.75, 0.5, 0.1628], ["Si", 0.125, 0.125, 0.1221], ["Si", 0.375, 0.375, 0.1221], ["Si", 0.125, 0.625, 0.1221], ["Si", 0.375, 0.875, 0.1221], ["Si", 0.625, 0.125, 0.1221], ["Si", 0.875, 0.375, 0.1221], ["Si", 0.625, 0.625, 0.1221], ["Si", 0.875, 0.875, 0.1221], ["Si", 0.9926, 0.0022, 0.0789], ["Si", 0.2436, 0.2548, 0.0818], ["Si", 0.0053, 0.4982, 0.0799], ["Si", 0.2517, 0.7449, 0.0805], ["Si", 0.4955, 0.0009, 0.0813], ["Si", 0.7556, 0.2465, 0.0815], ["Si", 0.5006, 0.5009, 0.0836], ["Si", 0.7429, 0.7624, 0.0814], ["Si", 0.1285, 0.3734, 0.0353], ["Si", 0.3728, 0.1344, 0.0431], ["Si", 0.1288, 0.877, 0.04], ["Si", 0.3708, 0.6085, 0.041], ["Si", 0.6328, 0.38, 0.0457], ["Si", 0.8638, 0.1236, 0.0342], ["Si", 0.6155, 0.8831, 0.037], ["Si", 0.8726, 0.6322, 0.0449], ["Si", 0.0143, 0.2293, 0.9954], ["Si", 0.2301, 0.0302, 0.0019], ["Si", 0.991, 0.7559, 0.002], ["Si", 0.2931, 0.4577, 0.9929], ["Si", 0.5042, 0.2651, 0.0061], ["Si", 0.6962, 0.0449, 0.9922], ["Si", 0.512, 0.7185, 0.0031], ["Si", 0.7338, 0.5241, 0.0053], ["O", 0.7611, 0.9875, 0.7258], ["O", 0.1055, 0.6463, 0.518], ["O", 0.3729, 0.8695, 0.4234], ["La", 0.0116, 0.7332, 0.4679], ["La", 0.7514, 0.3621, 0.9117], ["La", 0.0613, 0.7309, 0.7597], ["N", 0.898, 0.1479, 0.5048], ["N", 0.9345, 0.0417, 0.8552], ["La", 0.3514, 0.8895, 0.8388], ["O", 0.4573, 0.1678, 0.5214], ["N", 0.8721, 0.2963, 0.7635], ["N", 0.0561, 0.5178, 0.7368], ["La", 0.6995, 0.7908, 0.5792], ["La", 0.5714, 0.9877, 0.7654], ["N", 0.2071, 0.2707, 0.7107], ["O", 0.0888, 0.0546, 0.666], ["O", 0.7158, 0.2126, 0.4433], ["La", 0.7597, 0.6543, 0.7051], ["La", 0.4398, 0.2558, 0.8341], ["N", 0.9736, 0.7498, 0.9528], ["O", 0.1187, 0.1208, 0.9845], ["O", 0.0939, 0.6371, 0.8847], ["O", 0.2891, 0.9821, 0.9601], ["N", 0.2405, 0.5403, 0.9529], ["La", 0.5711, 0.5872, 0.5053], ["O", 0.1053, 0.3394, 0.5175], ["O", 0.7602, 0.9715, 0.627], ["La", 0.2249, 0.0627, 0.7246], ["La", 0.4296, 0.3449, 0.5635], ["La", 0.9841, 0.8158, 0.865], ["O", 0.7665, 0.8141, 0.876], ["O", 0.9965, 0.9537, 0.4505], ["O", 0.8176, 0.4864, 0.9661], ["La", 0.4679, 0.5422, 0.9241], ["N", 0.6209, 0.6225, 0.4303], ["O", 0.2889, 0.1736, 0.8797], ["La", 0.7531, 0.4664, 0.6137], ["La", 0.2199, 0.0239, 0.6118], ["La", 0.7114, 0.0329, 0.875], ["N", 0.5988, 0.163, 0.9803], ["O", 0.6708, 0.5699, 0.8947], ["O", 0.3656, 0.7075, 0.8843], ["La", 0.8893, 0.0876, 0.7839], ["La", 0.4596, 0.9583, 0.5192], ["La", 0.2556, 0.5641, 0.846], ["N", 0.4953, 0.7694, 0.5602], ["O", 0.6758, 0.6654, 0.6398], ["O", 0.3681, 0.5242, 0.5244], ["O", 0.1251, 0.1229, 0.4203], ["O", 0.1911, 0.7927, 0.6207], ["N", 0.5341, 0.4194, 0.6206], ["O", 0.0558, 0.1193, 0.5741], ["O", 0.9587, 0.7421, 0.692], ["La", 0.4507, 0.6775, 0.7514], ["La", 0.6619, 0.3427, 0.7412], ["O", 0.2553, 0.9468, 0.537], ["O", 0.7372, 0.5989, 0.5517], ["La", 0.2215, 0.4816, 0.4767], ["O", 0.5749, 0.1796, 0.7011], ["O", 0.8534, 0.3202, 0.5719], ["O", 0.6264, 0.3827, 0.5064], ["O", 0.0078, 0.5205, 0.4499], ["La", 0.3913, 0.2736, 0.6656], ["La", 0.4375, 0.1165, 0.9279], ["O", 0.9976, 0.4654, 0.6382], ["La", 0.1065, 0.353, 0.5888], ["La", 0.4571, 0.6089, 0.6356], ["La", 0.0955, 0.1164, 0.8965], ["La", 0.9238, 0.9476, 0.6816], ["O", 0.4669, 0.361, 0.7735], ["O", 0.3725, 0.0417, 0.7844], ["O", 0.4224, 0.4444, 0.8643], ["O", 0.4395, 0.4659, 0.4446], ["La", 0.7759, 0.0102, 0.4684], ["La", 0.9646, 0.4418, 0.8069], ["La", 0.2616, 0.428, 0.7507], ["O", 0.1659, 0.3906, 0.8128], ["O", 0.6003, 0.2317, 0.8868], ["O", 0.8725, 0.3656, 0.4178], ["La", 0.9831, 0.3502, 0.7017], ["O", 0.7958, 0.7848, 0.4513], ["N", 0.6214, 0.6161, 0.9866], ["O", 0.655, 0.5778, 0.762], ["O", 0.5468, 0.8163, 0.7103], ["O", 0.6819, 0.1002, 0.8077], ["O", 0.5462, 0.8052, 0.8038], ["O", 0.9782, 0.2747, 0.9501], ["O", 0.0396, 0.9598, 0.747], ["La", 0.2607, 0.714, 0.5597], ["O", 0.2133, 0.6939, 0.4423], ["O", 0.5364, 0.0214, 0.4505], ["N", 0.4096, 0.3576, 0.9769], ["O", 0.9088, 0.6845, 0.8087], ["O", 0.4536, 0.7582, 0.9598], ["La", 0.116, 0.1242, 0.506], ["O", 0.7338, 0.9744, 0.9502], ["La", 0.1327, 0.6222, 0.659], ["La", 0.6904, 0.6661, 0.8305], ["La", 0.5874, 0.9942, 0.6698], ["O", 0.7674, 0.451, 0.6889], ["O", 0.2534, 0.5359, 0.6062], ["La", 0.8533, 0.3547, 0.5018], ["La", 0.8449, 0.1083, 0.5721], ["O", 0.1697, 0.9118, 0.884], ["O", 0.3445, 0.5743, 0.6951], ["O", 0.2777, 0.2665, 0.452], ["O", 0.9147, 0.4125, 0.8765], ["O", 0.371, 0.0481, 0.6672], ["O", 0.7041, 0.9626, 0.5316], ["La", 0.5096, 0.2593, 0.4629], ["La", 0.7416, 0.748, 0.9414], ["N", 0.2916, 0.2417, 0.6047], ["La", 0.2417, 0.7726, 0.9365], ["La", 0.0309, 0.5049, 0.9345], ["N", 0.263, 0.7119, 0.7902], ["O", 0.4974, 0.9879, 0.8786]]}, "definitions": "The barrier for holes is the channel's valence edge less the insulator's, and that for electrons is the insulator's conduction edge less the channel's. By our own rule, the glass's valence edge passes over one filled level for every 20 anions, which in oxides usually puts it 0.2 to 0.7 eV under the highest, and with nitrogen can put it further. Its conduction edge passes over up to as many empty levels that are spread over fewer than ten atoms.", "run_times": ["r²SCAN and HSE06 on the channel's crystal in our DFT code (8 atoms): 26 s on 16 vCPUs (Intel Xeon).", "melt, quench and vibrations of the glass with PET-MAD, 6 runs (92 atoms): 1,346 to 2,414 s each on 4 vCPUs (AMD EPYC).", "r²SCAN relaxation of the glass in our DFT code, 6 runs (92 atoms): 142 to 926 s each on 16 vCPUs (AMD EPYC, Intel Xeon).", "levels of the glass in our DFT code, once with HSE06 and twice with dielectric-dependent PBE0, 6 runs (92 atoms): 283 to 610 s each on 16 vCPUs (AMD EPYC, Intel Xeon).", "melt and quench of the insulator on the channel with PET-MAD, 10 runs (204 atoms): 476 to 1,217 s each on 16 vCPUs (AMD EPYC, Intel Xeon).", "r²SCAN relaxation of the stack in our DFT code, 10 runs (204 atoms): 162 to 418 s each on 16 vCPUs (AMD EPYC, Intel Xeon)."]}